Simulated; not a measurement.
{"formula": "Rb2PdWS4", "space_group": "Fddd", "property": "refractive index and optical absorption", "method": {"name": "r²SCAN+rVV10 by independent particles, moved to HSE06's gap, without excitons, local fields, phonons or spin–orbit coupling", "program": "dft", "known_error": "In our tests on 54 crystals with direct gaps over 1.2 eV, it missed the refractive index measured below the gap by 3% on average, while Abbe numbers were about a quarter too high, and absorption near the edge was often only half the measured."}, "notes": ["If p, d or f levels of W form a band edge, spin–orbit coupling mixes them, which can brighten a weak or forbidden transition, though not one that parity forbids.", "The onsets share the error of HSE06's gap. In our tests on nine compounds of Pd, Pt or Ir without moments, none an oxide, fluoride or chloride, HSE06 missed the measured gap by 0.3 eV on average, either way.", "Coordinates of k are in the reciprocal axes of the conventional cell."], "caution": "The crystal's structure or ground state is in some doubt; see the notes after the results.", "structure": {"origin_choice": 2, "cell": {"a": 5.584, "b": 13.299, "c": 23.324}, "sites": [["Rb", "16g", 0.125, 0.125, 0.3013], ["Pd", "8a", 0.125, 0.125, 0.125], ["W", "8b", 0.125, 0.125, 0.625], ["S", "32h", 0.0976, 0.2748, 0.8195]], "relaxed_in": "r²SCAN+rVV10", "starting_structure": "a calculated one from the Alexandria database"}, "values": {"refractive_index_at_long_wavelengths": 2.44, "electronic_permittivity": 5.97, "refractive_index_at_589_nm": 2.97, "refractive_index_at_589_nm_by_polarisation": {"along a": 3.24, "along b": 3.0, "along c": 2.88}, "birefringence_at_long_wavelengths": 0.391, "birefringence_at_589_nm": 0.361, "abbe_number": null, "onset_of_direct_absorption_at_1_per_μm_eV": 2.0, "onset_above_band_gap_eV": 0.34, "onset_of_direct_absorption_at_10_per_μm_eV": 2.07, "direct_absorption_at_589_nm_per_μm": 13, "efficiency_of_an_ideal_solar_cell_0.5_μm_thick_by_direct_absorption_percent": 18.1}, "ground_state": {"method": "r²SCAN+rVV10", "program": "dft", "energy_above_hull_meV_per_atom": 15, "magnetic_order": "none"}, "notes_on_the_results": {"notes": ["Every transition is moved up by 0.61 eV, which makes the least direct gap 2.00 eV, as in HSE06. The band gap in HSE06 is 1.66 eV, and without phonons nothing is absorbed between the two.", "The transition across r²SCAN+rVV10's least direct gap, at a point near k = (0.49, 0.07, 0), is weak: its Kane energy 2|p|²/m is 0.25 eV, as a mean over polarisations (0.01 along a, 0.76 along b and 0.00 along c). The first transition at that point whose mean Kane energy is 1 eV or more lies 2.33 eV higher. But absorption is strong just above that gap, so the transition across the least direct gap doesn't describe the edge.", "The polarisations' onsets lie close together: their spread, from where one reaches 1 per μm to where all do, is 0.07 eV.", "Up to 9 eV, the mean ε₂, smoothed by 0.1 eV, has peaks of 5.9 at 3.5 eV, 5.2 at 4.8 eV, 5.7 at 6.6 eV and 4.3 at 8.2 eV.", "Light of 589 nm lies above the direct gap, so the index there is the real part of a complex one, which we haven't tested and which can change fast with the wavelength. The mean index doesn't rise from 656 nm to 486, where it is 2.85 and 2.59, so it has no Abbe number.", "Sunlight (AM1.5G) offers 23.7 mA/cm² above the band gap of 1.66 eV, of which a film 500 nm thick on a mirror, with no reflection at its front, absorbs 14.5 by direct transitions. With only the radiative loss of a perfect absorber with that gap, a film's efficiency would be 18.1%. With so indirect a gap a real film also absorbs with a phonon's help, as silicon does, and could be far more efficient.", "The remaining notes are on the crystal's structure and ground state.", "At its size, the gap in r²SCAN+rVV10 is typically 20 to 40% too narrow, by our tests, and can be under half the real one."]}, "run_times": {"this_property": ["HSE06 single point with band energies (16 atoms, 40 k-points, bands at 2 k-points): 35 s on 32 vCPUs (Intel Xeon).", "r²SCAN+rVV10 single point with independent-particle optics (16 atoms, 48 k-points, 24-point k-mesh for the optics, 172 bands, k·p interpolation between the k-points): 2.8 min on 4 vCPUs (Intel Xeon).", "r²SCAN+rVV10 single point with independent-particle optics (16 atoms, 48 k-points, 1 k-point for the optics, 45 empty bands): 83 s on 4 vCPUs (Intel Xeon).", "Together these used 35 vCPU-minutes."]}}